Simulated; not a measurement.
{"formula": "HfCu2Au8", "space_group": "C2/m", "property": "Mössbauer parameters", "of": {"nucleus": "197Au"}, "method": {"name": "r²SCAN", "program": "dft", "known_error": "Those of linear gold(I) were 11 to 38% too small, and those of square-planar gold(III) up to 1.9 mm/s off, most of all where the measured one is near zero."}, "notes": ["Spin–orbit coupling is left out, which can move the gradients at and beside Hf and Au. In our tests it moved some heavy elements' by next to nothing, and Bi's in Bi₂Se₃ by over half."], "values": {"sites": {"Au1": {"isomer_shift_mm_per_s": null, "quadrupole_splitting_mm_per_s": 0.74, "Vzz_1e21_V_per_m2": 7.01, "asymmetry": 0.02, "Vzz_axis": "at 50° to its shortest bond (to Cu)"}, "Au2": {"isomer_shift_mm_per_s": null, "quadrupole_splitting_mm_per_s": 0.71, "Vzz_1e21_V_per_m2": 6.68, "asymmetry": 0.2, "Vzz_axis": "along a (towards a neighbouring Hf)"}, "Au3": {"isomer_shift_mm_per_s": null, "quadrupole_splitting_mm_per_s": 0.94, "Vzz_1e21_V_per_m2": 8.51, "asymmetry": 0.53, "Vzz_axis": "at 38° to its shortest bond (to Cu)"}, "Au4": {"isomer_shift_mm_per_s": null, "quadrupole_splitting_mm_per_s": -0.64, "Vzz_1e21_V_per_m2": -6.05, "asymmetry": 0.08, "Vzz_axis": "at 38° to its shortest bond (to Cu)"}}}, "structure": {"cell": {"a": 14.503, "b": 4.085, "c": 6.531, "beta": 108.53}, "sites": [["Hf", "2a", 0, 0, 0], ["Cu", "4i", 0.2771, 0, 0.3599], ["Au", "4i", 0.1046, 0, 0.4619], ["Au", "4i", 0.1813, 0, 0.923], ["Au", "4i", 0.355, 0, 0.7947], ["Au", "4i", 0.4552, 0, 0.2698]], "relaxed_in": "r²SCAN", "starting_structure": "a calculated one from the Alexandria database"}, "ground_state": {"method": "r²SCAN", "program": "dft", "energy_above_hull_meV_per_atom": 25, "magnetic_order": "none"}, "notes_on_the_results": {"notes": ["The parameters are for atoms at rest. Velocities are for the γ ray of 77.3 keV. The splitting has the sign of eQVzz, for the ground level's tabulated quadrupole moment Q of +547 mb (Stone, IAEA, INDC(NDS)-0833, 2021). A site's number counts its element's sites in the structure's order.", "At Au1 the isomer shift comes out as +1.10 mm/s.", "At Au2 the isomer shift comes out as +1.18 mm/s.", "At Au3 the isomer shift comes out as +1.60 mm/s.", "At Au4 the isomer shift comes out as +1.49 mm/s.", "By Löwdin's projections in the DFT code, Au1's d orbitals hold 9.73 electrons, and dxy + dx²−y² − (dxz + dyz)/2 − dz² is +0.01, with z along the axis of Vzz; Au2's d orbitals hold 9.70 electrons, and dxy + dx²−y² − (dxz + dyz)/2 − dz² is +0.06, with z along the axis of Vzz; Au3's d orbitals hold 9.68 electrons, and dxy + dx²−y² − (dxz + dyz)/2 − dz² is +0.01, with z along the axis of Vzz. These counts move charge from anions to cations, so they compare only between sites with like neighbours, and to about 0.03 electron. A positive imbalance makes Vzz more positive, but uneven p orbitals, which aren't counted, often outweigh it.", "The isomer shift is against a source in Pt, from the density at the nucleus by a straight line that is fitted to the measured shifts of 12 sites. It misses those by nearly a fifth of their range, so the shift isn't given as a value."]}, "run_times": {"this_property": ["r²SCAN single point with electric field gradients (11 atoms, 1,152 k-points): 83 s on 16 vCPUs (Intel Xeon).", "r²SCAN single point with electric field gradients on a coarser k-mesh as a check (11 atoms, 512 k-points): 2.4 min on 4 vCPUs (Intel Xeon).", "r²SCAN single point (11 atoms, 512 k-points): 23 s on 16 vCPUs (AMD EPYC).", "Together these used 38 vCPU-minutes."]}}